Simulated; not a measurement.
{"formula": "Sr(N3)Cl", "space_group": "P2_1/m", "property": "effective masses", "method": {"name": "r²SCAN without spin–orbit coupling or phonons, as the bare bands' conductivity masses, averaged over each edge's carriers at 300 K", "program": "The DFT code and BoltzTraP2 26.3.1", "known_error": "We have no test on bands as narrow as its holes', whose masses depend strongly on the functional, and whose real carriers often hop as small polarons, while in our tests the electrons' masses of 12 semiconductors were 8% off HSE06's."}, "notes": ["A carrier's mass is the harmonic mean over directions.", "The distance to the next band is the least at one k-point, among the states within 0.1 eV of the edge.", "Coordinates of k are in the reciprocal axes of the conventional cell.", "The remaining notes are on the crystal's structure and ground state.", "r²SCAN makes azides too stable beside N₂. So an azide can seem stable though the real one would release energy by giving off N₂.", "The gap in r²SCAN is typically 20 to 30% too narrow, by our tests."], "values": {"electron_mass_mₑ": 1.2, "electron_masses_by_direction_mₑ": {"along a": 0.75, "along b": 1.3, "normal to the ab plane": 2.1}, "electron_density_of_states_mass_mₑ": 1.2, "effective_density_of_conduction_states_at_300_K_per_cm3": 3.4e+19, "conduction_bottom_at": "zone-boundary point k = (0, 0, 0.5)", "distance_to_the_next_conduction_band_eV": 0.2, "hole_mass_mₑ": 8.3, "hole_masses_by_direction_mₑ": {"at 13° from a": 4.2, "at 13° from the normal to the ab plane": 13, "along b": 22}, "hole_density_of_states_mass_mₑ": 13, "effective_density_of_valence_states_at_300_K_per_cm3": 1.1e+21, "valence_top_at": "zone-boundary point k = (0.5, 0, 0)", "distance_to_the_next_valence_band_eV": 0.0}, "structure": {"cell": {"a": 5.411, "b": 4.236, "c": 7.556, "beta": 101.09}, "sites": [["Sr", "2e", 0.1841, 0.25, 0.2643], ["N", "2e", 0.1305, 0.25, 0.8808], ["N", "2e", 0.3436, 0.25, 0.8658], ["N", "2e", 0.5543, 0.25, 0.8527], ["Cl", "2e", 0.7385, 0.25, 0.4481]], "relaxed_in": "r²SCAN", "starting_structure": "a calculated one, made by putting other elements into a structure from the Materials Project or the Crystallography Open Database and relaxing it with the learned potential PET-OMat"}, "ground_state": {"method": "r²SCAN", "program": "dft", "energy_above_hull_meV_per_atom": 28, "magnetic_order": "none"}, "run_times": {"this_property": ["r²SCAN single point with band energies, 2 runs (10 atoms, 60 k-points): 5 s (bands at 1 k-point) and 14 s (bands at 95 k-points) on 4 vCPUs (Intel Xeon).", "r²SCAN single point with band energies, 4 runs (10 atoms, 60 k-points): from 6 s (bands at 152 k-points) to 13 s (bands at 320 k-points) on 16 vCPUs (Intel Xeon), summing to 34 s.", "BoltzTraP2, band interpolation and Boltzmann transport (10 atoms, 5 bands, 503 irreducible k-points): 8 s on 4 vCPUs (AMD EPYC).", "Together these used 11 vCPU-minutes."]}}